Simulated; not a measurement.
{"formula": "Y2CuGe4O12", "space_group": "P-1", "property": "relaxed structure and formation energy", "method": {"name": "r²SCAN+U (U = 3 eV on Cu)", "program": "dft", "known_error": "On oxides, oxysalts and halides of mono- and divalent Cu in our tests, each left out of the fit of its elements' energies, it missed measured formation enthalpies by 0.02 eV per atom on average. Its competing phases and elements may have used one too. Put on one zero, their energies agreed within 0.13 meV per atom in nine of ten, but about one magnetic run in fifty ended in another state."}, "notes": ["A learned potential took the relaxation's first steps, and DFT finished it. No distortion of lower symmetry was looked for, except any that an order of spins or orbitals brings, so the crystal may be unstable against one.", "The hull is built from a list of measured and predicted phases of these elements, in the same method. Most of those were relaxed by a learned potential and then loosely by DFT, which in a few left the potential's cell as it was.", "The energies of the metals with a U, and of O₂, F₂ and Cl₂, each have a shift that is fitted to measured formation enthalpies.", "A label such as Ge1 counts that element's sites, in the structure's order.", "Our list of phases has no other structure of this formula, so none was compared.", "In our tests on ten oxides and oxychlorides of divalent Cu, the gap in r²SCAN with a U missed measured ones by 0.4 eV on average, and was from 1.0 too narrow to 0.4 too wide.", "r²SCAN+U can choose the wrong magnetic order, or give one to a crystal that really has none."], "caution": "Some of these results are doubtful; see the notes after them.", "values": {"formation_energy_eV_per_atom": -2.379, "energy_above_hull_meV_per_atom": 19, "band_gap_eV": 2.65, "gap_is_direct": false, "least_direct_gap_eV": 2.89, "density_g_per_cm3": 4.78, "volume_Å3_per_atom": 13.22, "magnetic_order": "ferromagnetic", "kind_of_order_is_decided_in_this_method": false, "net_moment_μB_per_formula_unit": 1.0, "dimensions_of_bonding": 3, "is_polar": false, "nearest_neighbours_Å": {"Ge–O": 1.73, "Cu–O": 1.96, "Y–O": 2.25}, "neighbours": {"Y": "7 O at 2.25 to 2.59 Å", "Cu": "6 O (4 at 1.96 and 2 at 2.79 Å) [CuO₄ square, angles 85 to 95°]", "Ge1 and Ge2": "4 O at 1.73 to 1.80 Å [GeO₄ tetrahedron, angles 92 to 117°]", "O1 and O2": "1 Ge at 1.73 to 1.74 Å and 2 Y at 2.27 to 2.35 Å", "O3 and O4": "1 Ge at 1.73 Å, 1 Cu at 1.96 Å (Ge–O–Cu 133 to 137°) and 1 Y at 2.25 to 2.31 Å", "O5": "2 Ge at 1.76 and 1.77 Å (123° apart) and 1 Cu at 2.79 Å", "O6": "2 Ge at 1.78 and 1.80 Å (142° apart) and 1 Y at 2.59 Å"}, "shortest_distances_of_other_pairs_Å": {"Ge–Ge": 3.1, "Y–Ge": 3.28, "Y–Cu": 3.29, "Cu–Ge": 3.38, "Y–Y": 3.62}, "lowest_mixture_of_other_formulas": [{"formula": "Y2Ge2O7", "space_group": "Fd-3m", "share_of_atoms": 0.579, "formation_energy_eV_per_atom": -2.948, "structure_is_from": "the Materials Project"}, {"formula": "GeO2", "space_group": "P4_2/mnm", "share_of_atoms": 0.316, "formation_energy_eV_per_atom": -1.917, "structure_is_from": "the Materials Project"}, {"formula": "CuO", "space_group": "C2/c", "share_of_atoms": 0.105, "formation_energy_eV_per_atom": -0.813, "structure_is_from": "the Materials Project"}], "energy_above_that_mixture_meV_per_atom": 19}, "structure": {"cell": {"a": 4.921, "b": 7.202, "c": 7.935, "alpha": 66.35, "beta": 87.09, "gamma": 77.44}, "sites": [["Y", "2i", 0.046, 0.7692, 0.4526], ["Cu", "1a", 0, 0, 0], ["Ge", "2i", 0.4203, 0.382, 0.7951], ["Ge", "2i", 0.4598, 0.1668, 0.2218], ["O", "2i", 0.2176, 0.4234, 0.6066], ["O", "2i", 0.2274, 0.0656, 0.3881], ["O", "2i", 0.2532, 0.7739, 0.1924], ["O", "2i", 0.2482, 0.0069, 0.7975], ["O", "2i", 0.2651, 0.3012, 0.0098], ["O", "2i", 0.4158, 0.6542, 0.7163]], "relaxed_in": "r²SCAN+U (U = 3 eV on Cu)", "before_relaxation": {"source": "a calculated one from the Open Quantum Materials Database", "space_group": "P-1", "cell": {"a": 4.88, "b": 7.157, "c": 7.896, "alpha": 67.12, "beta": 87.39, "gamma": 77.56}, "sites": [["Y", "2i", 0.0531, 0.7674, 0.4539], ["Cu", "1a", 0, 0, 0], ["Ge", "2i", 0.4149, 0.3791, 0.7976], ["Ge", "2i", 0.459, 0.1664, 0.2212], ["O", "2i", 0.2235, 0.4208, 0.6011], ["O", "2i", 0.2275, 0.0652, 0.3902], ["O", "2i", 0.2505, 0.7727, 0.1887], ["O", "2i", 0.2516, 0.013, 0.7995], ["O", "2i", 0.2516, 0.3055, 0.0115], ["O", "2i", 0.4059, 0.6554, 0.7162]]}}, "notes_on_the_results": {"notes": ["Another state ties with parallel spins, which are shown by convention.", "The lowest orders that were compared lie within 1 meV per magnetic atom of each other, so in this method the crystal would order only below about 10 K, if at all, unless other pairs of spins couple more strongly.", "The formation energy is relative to hcp Y (ferromagnetic in r²SCAN, unlike the real metal; the moments lower it by about 40 meV per atom), Cu's fitted energy, diamond Ge and O₂'s fitted energy.", "The relaxed crystal is itself among the listed phases, one from OQMD.", "The magnetic order is undecided, since the lowest states are too close to rank with confidence.", "The gap depends on the order: in r²SCAN+U and on the same k-points, another state, with opposed spins and no net moment, has a gap that is 0.10 eV wider.", "Occupations of the d shells' natural orbitals, out of 1 for each spin, with U = 3 eV on Cu: Cu, majority 1.00 × 3, 0.99 × 2 and minority 1.00 × 3, 0.98, 0.30.", "The electrons with a U may settle in several states, and this is the lowest that a search found in this cell.", "The band gap runs from the top of the valence bands at a point near k = (−0.45, 0.18, 0.61) in the majority spin to the bottom of the conduction bands at the zone-boundary point k = (0, 0.5, 0.5) in the other. The least direct gap within one spin lies at a point near k = (−0.11, 0.14, 0.5). Here k is in the reciprocal axes of the conventional cell."]}, "run_times": {"relaxation_and_ground_state": ["The learned potential PET-MAD, first guess at the structure, which DFT may not use (19 atoms): 13 s on 4 vCPUs (AMD EPYC).", "r²SCAN+U single point, 17 runs (spin-polarised): from 11 s (19 atoms, 45 k-points) to 65 s (38 atoms, 96 k-points) on 16 vCPUs (AMD EPYC), summing to 5.8 min.", "r²SCAN+U single point, 3 runs (19 atoms, light settings): from 13 s (45 k-points) to 15 s (24 k-points, spin-polarised) on 4 vCPUs (AMD EPYC), summing to 43 s.", "r²SCAN+U search for the lowest filling of the orbitals, 2 runs (19 atoms, 12 k-points, spin-polarised, light settings): 16 s each on 4 vCPUs (AMD EPYC).", "r²SCAN+U relaxation (19 atoms, 45 k-points, spin-polarised, 6 steps): 22 s on 16 vCPUs (AMD EPYC).", "r²SCAN+U single point with band energies, 3 runs (19 atoms, 192 k-points, spin-polarised): from 33 s (bands at 66 k-points) to 51 s (bands at 169 k-points) on 16 vCPUs (AMD EPYC), summing to 2.0 min.", "Together these used 2.3 vCPU-hours."]}}